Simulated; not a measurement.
{"series": "cyclo[CH(O)CHCHCHCHCH]* → cyclo[CCHCHCH(O)CHCH]* + H*, on the clean faces of conductors", "what_changes": "the face", "about": "These values are gathered from the members' own records, and the series may have further members that aren't given here. A pair of members is compared in the methods that have both. The methods disagree on it if two put it in opposite orders, each by more than any stated margin, and it's otherwise too close to tell if one is within that margin. Signs are counted likewise. A percentage is null where the mean size is within the margin. Agreement between methods doesn't show that they're right.", "quantities": [{"quantity": "the reaction's energy, in eV", "methods_and_checks": ["Plane-wave PAW DFT. rev-vdW-DF2 made the structures and vibrations, from starts that learned potentials proposed, and r²SCAN+rVV10, optB88-vdW and RPBE are single points on those structures. optB88-vdW is close kin to rev-vdW-DF2, so their agreement shows little, and RPBE has no dispersion, so it binds large fragments too weakly. A star marks what is adsorbed. Each fragment is alone in its cell on a clean face, where a film that grows is crowded and rough. Energies are electronic, with no zero-point energy unless they say so. Against 9 binding energies of H, O and small molecules on Ru, Rh and Ir, derived from measurements, the mean absolute error was 0.33 eV (29% of the mean size) in rev-vdW-DF2, 0.49 (43%) in r²SCAN+rVV10, 0.33 (29%) in optB88-vdW and 0.29 (25%) in RPBE. In rev-vdW-DF2, all of them were too strong. RPBE's error is mostly that of NH₃ and two alkanes, which it binds too weakly or not at all. In rev-vdW-DF2, 7 differences between them of over 0.2 eV (0.61 on average) were 25% off, and 100% had the right sign. So rev-vdW-DF2 missed our pass mark (0.2 eV and 25%, with differences under 50% off and 85% right in sign). Trends between faces are barely tested. No measured case had a halogen, a precursor or a large ligand, or was on Mo or a compound."], "members": [{"member": "Ir(100)", "rev-vdW-DF2": -0.06, "r²SCAN+rVV10": -0.18, "optB88-vdW": 0.03, "RPBE": 0.0}, {"member": "Mo(110)", "rev-vdW-DF2": 0.07, "r²SCAN+rVV10": 0.04, "optB88-vdW": 0.11, "RPBE": 0.14}], "agreement": {"margin": 0.05, "all methods but RPBE": {"on_each_member's_sign": {"agree": 0, "disagree": 0, "too_close_to_tell": 2}, "on_each_pair's_order": {"agree": 1, "disagree": 0}}, "all methods": {"on_each_member's_sign": {"agree": 0, "disagree": 0, "too_close_to_tell": 2}, "on_each_pair's_order": {"agree": 1, "disagree": 0}}, "r²SCAN+rVV10 against rev-vdW-DF2": {"on_each_member's_sign": {"agree": 1, "disagree": 0, "too_close_to_tell": 1}, "on_each_pair's_order": {"agree": 1, "disagree": 0}, "mean_difference": -0.075, "mean_absolute_difference_as_percent_of_the_mean_size": 115.4, "mean_absolute_difference_in_changes_between_members_as_percent_of_their_mean_size": 69.2}, "optB88-vdW against rev-vdW-DF2": {"on_each_member's_sign": {"agree": 1, "disagree": 0, "too_close_to_tell": 1}, "on_each_pair's_order": {"agree": 1, "disagree": 0}, "mean_difference": 0.065, "mean_absolute_difference_as_percent_of_the_mean_size": 100.0, "mean_absolute_difference_in_changes_between_members_as_percent_of_their_mean_size": 38.5}, "RPBE against rev-vdW-DF2": {"on_each_member's_sign": {"agree": 1, "disagree": 0, "too_close_to_tell": 1}, "on_each_pair's_order": {"agree": 1, "disagree": 0}, "mean_difference": 0.065, "mean_absolute_difference_as_percent_of_the_mean_size": 100.0, "mean_absolute_difference_in_changes_between_members_as_percent_of_their_mean_size": 7.7}}}, {"quantity": "the barrier, as the rise from the reactants to the highest of them, the top and the products, in eV", "methods_and_checks": ["Plane-wave PAW DFT. rev-vdW-DF2 made the structures and vibrations, from starts that learned potentials proposed, and r²SCAN+rVV10, optB88-vdW and RPBE are single points on those structures. optB88-vdW is close kin to rev-vdW-DF2, so their agreement shows little, and RPBE has no dispersion, so it binds large fragments too weakly. A star marks what is adsorbed. Each fragment is alone in its cell on a clean face, where a film that grows is crowded and rough. Energies are electronic, with no zero-point energy unless they say so. Against 15 barriers of small molecules on Ru, Rh, Ir and NiAl, derived from measurements (three are those of functionals that match molecular beams, one of them RPBE), the mean absolute error was 0.41 eV (46% of the mean size) in rev-vdW-DF2, 0.50 (55%) in r²SCAN+rVV10, 0.35 (39%) in optB88-vdW and 0.16 (18%) in RPBE. On average rev-vdW-DF2 put the 7 from the gas 0.56 eV (77%) too low, the 5 splittings on the surface 0.29 eV (31%) too low and the 3 recombinations 0.28 eV (22%) too high. In rev-vdW-DF2, 29 differences between them of over 0.2 eV (0.87 on average) were 58% off, and 86% had the right sign. So rev-vdW-DF2 missed our pass mark (0.2 eV and 25%, with differences under 50% off and 85% right in sign). RPBE met it. Trends between faces are barely tested. No measured case had a halogen, a precursor or a large ligand, or was on Mo or a silicide."], "members": [{"member": "Ir(100)", "rev-vdW-DF2": 0.6, "r²SCAN+rVV10": 0.53, "optB88-vdW": 0.69, "RPBE": 0.64}, {"member": "Mo(110)", "rev-vdW-DF2": 1.04, "r²SCAN+rVV10": 1.1, "optB88-vdW": 1.1, "RPBE": 1.13}], "agreement": {"margin": 0.05, "all methods but RPBE": {"on_each_member's_sign": {"agree": 2, "disagree": 0}, "on_each_pair's_order": {"agree": 1, "disagree": 0}}, "all methods": {"on_each_member's_sign": {"agree": 2, "disagree": 0}, "on_each_pair's_order": {"agree": 1, "disagree": 0}}, "r²SCAN+rVV10 against rev-vdW-DF2": {"on_each_member's_sign": {"agree": 2, "disagree": 0}, "on_each_pair's_order": {"agree": 1, "disagree": 0}, "mean_difference": -0.005, "mean_absolute_difference_as_percent_of_the_mean_size": 7.9, "mean_absolute_difference_in_changes_between_members_as_percent_of_their_mean_size": 29.5}, "optB88-vdW against rev-vdW-DF2": {"on_each_member's_sign": {"agree": 2, "disagree": 0}, "on_each_pair's_order": {"agree": 1, "disagree": 0}, "mean_difference": 0.075, "mean_absolute_difference_as_percent_of_the_mean_size": 9.1, "mean_absolute_difference_in_changes_between_members_as_percent_of_their_mean_size": 6.8}, "RPBE against rev-vdW-DF2": {"on_each_member's_sign": {"agree": 2, "disagree": 0}, "on_each_pair's_order": {"agree": 1, "disagree": 0}, "mean_difference": 0.065, "mean_absolute_difference_as_percent_of_the_mean_size": 7.9, "mean_absolute_difference_in_changes_between_members_as_percent_of_their_mean_size": 11.4}}}]}